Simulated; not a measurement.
{"formula": "Li3AuO3", "space_group": "P4_2/mnm", "property": "Seebeck coefficient against doping and temperature", "of": {"carriers": "electrons"}, "method": {"name": "Boltzmann equation at a constant relaxation time, on r²SCAN's bands with spin–orbit coupling", "program": "The DFT code and BoltzTraP2 26.3.1", "known_error": "In our only tests with gaps over 1 eV in r²SCAN, on three oxides and TiCoSb, whose gaps reach 2.2 eV, it fell short of all 14 measured coefficients, typically by a third. Our checks add no k-points between the lines that a note describes, so a value can occasionally be off by several times what they show, above all where many bands cross near an edge, as in a supercell."}, "notes": ["Each mass is that of one parabolic band with as many electrons and the same conductivity or Seebeck coefficient.", "The values without an axis are for grains of all orientations side by side.", "While one sign of carrier conducts, the coefficient depends on how the relaxation time changes with energy, and not on its length. The second set of values has scattering in proportion to the density of states, which in doped crystals missed measurements by more, nearly always falling short, and sometimes had the wrong sign.", "The highest power factor is sought among the dopings of 10¹⁷ to 10²¹ per cm³ that give the coefficient the carriers' own sign, and leave the Fermi level within 0.5 eV of the gap.", "Doping only moves the Fermi level in the static crystal's bands, which is crude at 10²¹ per cm³. Phonon drag and polarons are left out, and whether the crystal can be so doped or so heated isn't calculated.", "The remaining notes are on the crystal's structure and ground state.", "In our tests on compounds of Rh, Ir, Pd, Pt or Au with oxygen or a halogen, the gap in r²SCAN was typically 30 to 50% narrower than HSE06's, which may itself be too wide."], "structure": {"cell": {"a": 9.11, "c": 3.56}, "sites": [["Li", "4f", 0.1674, 0.1674, 0], ["Li", "8i", 0.1411, 0.5917, 0], ["Au", "4f", 0.3819, 0.3819, 0], ["O", "4g", 0.3931, 0.6069, 0], ["O", "8i", 0.1636, 0.381, 0]], "relaxed_in": "r²SCAN", "starting_structure": "a measured one from the Crystallography Open Database"}, "values": {"net_doping_per_cm3": [1e+18, 1e+19, 1e+20, 1e+21], "seebeck_coefficient_microvolt_per_K": {"300 K": [-626, -429, -237, -86], "600 K": [-726, -528, -331, -148], "900 K": [-774, -576, -378, -184]}, "seebeck_coefficient_with_scattering_by_density_of_states_microvolt_per_K": {"300 K": [-565, -367, -176, -21], "600 K": [-661, -463, -267, -85], "900 K": [-725, -527, -330, -142]}, "seebeck_coefficient_by_axis_microvolt_per_K": {"a": {"300 K": [-628, -430, -238, -87], "600 K": [-728, -529, -333, -150], "900 K": [-776, -578, -380, -186]}, "c": {"300 K": [-616, -418, -226, -67], "600 K": [-704, -505, -308, -121], "900 K": [-750, -552, -354, -159]}}, "conductivity_over_relaxation_time_1e18_per_ohm_m_s": {"300 K": [0.017, 0.17, 1.6, 12], "600 K": [0.01, 0.1, 1.0, 7.9], "900 K": [0.0066, 0.066, 0.65, 5.5]}, "conductivity_over_relaxation_time_by_axis_1e18_per_ohm_m_s": {"a": {"300 K": [0.023, 0.23, 2.2, 16], "600 K": [0.014, 0.14, 1.4, 11], "900 K": [0.0092, 0.092, 0.9, 7.8]}, "c": {"300 K": [0.0046, 0.045, 0.43, 2.8], "600 K": [0.0025, 0.024, 0.24, 1.7], "900 K": [0.0014, 0.014, 0.14, 1.1]}}, "fermi_level_above_the_conduction_band_bottom_eV": {"300 K": [-0.12, -0.06, 0.0, 0.1], "600 K": [-0.32, -0.2, -0.08, 0.05], "900 K": [-0.55, -0.37, -0.19, 0.0]}, "conductivity_mass_in_electron_masses": {"300 K": [1.7, 1.7, 1.8, 2.4], "600 K": [2.7, 2.8, 2.8, 3.6], "900 K": [4.3, 4.3, 4.3, 5.1]}, "seebeck_mass_in_electron_masses": {"300 K": [2.8, 2.8, 2.8, 3.0], "600 K": [3.0, 3.0, 3.0, 3.0], "900 K": [2.9, 2.9, 2.9, 2.8]}, "highest_power_factor_over_relaxation_time_1e10_W_per_m_K2_s": {"300 K": 11, "600 K": 18, "900 K": 19}, "doping_at_that_power_factor_per_cm3": {"300 K": 3e+20, "600 K": 6e+20, "900 K": 9e+20}, "seebeck_coefficient_at_that_power_factor_microvolt_per_K": {"300 K": -150, "600 K": -182, "900 K": -194}, "gap_of_these_bands_eV": 2.35}, "ground_state": {"method": "r²SCAN", "program": "dft", "energy_above_hull_meV_per_atom": 0, "magnetic_order": "none"}, "notes_on_the_results": {"notes": ["The bands have a gap of 2.35 eV, against a gap of 2.33 eV without spin–orbit coupling.", "Within 0.3 eV of their bottom, the conduction bands have minima at A (one valley, shared by 2 bands) and at Γ (one valley, 0.29 eV higher). Valleys with a barrier of under 15 meV between them count as one. Where two bands cross, the interpolation can make the crossing look like a valley.", "The sums count the calculated bands' states within 1.2 eV of the band edges, with BoltzTraP2's limit on the Fermi function's argument (fd._FD_XMAX) set to 60. For the second set, our script finds the mean squared velocity at each energy in bins of 0.005 meV, on up to eight randomly shifted k-meshes.", "BoltzTraP2 interpolated the bands from 198 k-points that symmetry leaves distinct, and misses further points near the edges by about 1 meV. The crystal's lattice planes lie up to 9.1 Å apart, so each k-point near a band edge was put on a line of 12 across the zone, at right angles to those planes. As a check, the sums were repeated with lines of half as many, with other random shifts. That changes the given tables of Seebeck coefficients and conductivities by 1% or less, with a coefficient's size taken as at least 86 μV/K and at most 500."]}, "run_times": {"this_property": ["r²SCAN+SOC single point with band energies, 2 runs (28 atoms, 32 k-points): 20 s (bands at 72 k-points) and 45 s (bands at 24 k-points) on 16 vCPUs.", "r²SCAN+SOC single point with band energies (28 atoms, 32 k-points, bands at 148 k-points): 62 s on 16 vCPUs (Intel Xeon).", "BoltzTraP2, band interpolation and Boltzmann transport, 2 runs (28 atoms, 18 bands): 15 s (198 irreducible k-points) and 22 s (94 irreducible k-points) on 4 vCPUs (AMD EPYC).", "BoltzTraP2, band interpolation and search for valleys (28 atoms, 18 bands, 56 irreducible k-points): 3 s on 4 vCPUs (AMD EPYC).", "Together these used 37 vCPU-minutes."]}}